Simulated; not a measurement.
{"formula": "K3Sb2Cl9", "space_group": "P-3m1", "property": "Mössbauer parameters", "of": {"nucleus": "121Sb"}, "method": {"name": "r²SCAN+rVV10", "program": "dft", "known_error": "In our tests its isomer shifts missed 16 measured ones by 0.5 mm/s on average, and its quadrupole couplings missed 83 measured ones of various elements, three of them Sb's, by 10% in the median."}, "notes": ["The parameters are for atoms at rest. Velocities are for the γ ray of 37.13 keV. The coupling is eQVzz, for the ground level's tabulated quadrupole moment Q of −543 mb (Stone, IAEA, INDC(NDS)-0833, 2021).", "The isomer shift is against InSb, from the density at the nucleus by a straight line that is fitted to the measured shifts of 16 sites. In our tests that line put InSb itself at +0.47 mm/s, and not at zero. How well it ranks similar crystals hasn't been tested.", "Spin–orbit coupling is left out, which can move the gradients at and beside Sb. In our tests it moved some heavy elements' by next to nothing, and Bi's in Bi₂Se₃ by over half.", "The remaining notes are on the crystal's structure and ground state.", "The gap of a halide in r²SCAN+rVV10 is typically 25 to 35% too narrow, by our tests.", "With spin–orbit coupling a gap in r²SCAN+rVV10 is usually too narrow, so it needn't be nearer the real one than the gap without."], "caution": "The crystal's structure or ground state is in some doubt; see the notes after the results.", "structure": {"cell": {"a": 7.291, "c": 9.137}, "sites": [["K", "1a", 0, 0, 0], ["K", "2d", "1/3", "2/3", 0.349], ["Sb", "2d", "1/3", "2/3", 0.8065], ["Cl", "3e", 0.5, 0, 0], ["Cl", "6i", 0.1674, 0.8326, 0.6559]], "relaxed_in": "r²SCAN+rVV10", "starting_structure": "a calculated one from the Open Quantum Materials Database"}, "values": {"sites": {"Sb": {"isomer_shift_mm_per_s": -9.64, "quadrupole_coupling_mm_per_s": 2.09, "Vzz_1e21_V_per_m2": -4.76, "asymmetry": 0, "Vzz_axis": "along c"}}}, "ground_state": {"method": "r²SCAN+rVV10", "program": "dft", "energy_above_hull_meV_per_atom": 55, "magnetic_order": "none"}, "notes_on_the_results": {"notes": ["By Löwdin's projections, Sb's valence shell holds 1.92 s and 2.02 p electrons, of which the p orbital along the axis of Vzz holds 0.70 electrons, and the two across it 0.66 each on average. These counts move charge from anions to cations, so they compare only between sites with like neighbours, and to about 0.03 electron. In our tests an imbalance of under 0.2 electron followed the gradient poorly. In a few test crystals an s electron was worth about −19 mm/s of shift, and a p electron +1.", "The remaining notes are on the crystal's structure and ground state.", "Another structure of this formula, one built by analogy in space group P321, lies 10 meV per atom below the crystal."]}, "run_times": {"this_property": ["r²SCAN+rVV10 single point with electric field gradients (14 atoms, 100 k-points): 14 s on 4 vCPUs (AMD EPYC).", "r²SCAN+rVV10 single point (14 atoms, 100 k-points): 18 s on 4 vCPUs (AMD EPYC).", "Together these used 2.1 vCPU-minutes."]}}